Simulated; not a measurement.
{"formula": "CrFeAs2", "space_group": "Pnnm", "property": "relaxed structure and formation energy", "method": {"name": "r²SCAN", "program": "dft", "known_error": "On magnetic metals in our tests, it missed measured formation enthalpies by 0.08 eV per atom and volumes by 2% on average. Its competing phases and elements may have used any of our builds. Put on one zero, their energies agreed within 0.13 meV per atom in nine of ten, but about one magnetic run in fifty ended in another state."}, "notes": ["A learned potential took the relaxation's first steps, and DFT finished it. No distortion of lower symmetry was looked for, except any that an order of spins or orbitals brings, so the crystal may be unstable against one.", "The hull is built from a list of measured and predicted phases of these elements, in the same method. Most of those were relaxed by a learned potential and then loosely by DFT, which in a few left the potential's cell as it was.", "In our tests the cohesive energies of 22 transition metals missed by 0.4 eV per atom on average, and a compound carries its elements' errors in proportion.", "The states at the Fermi level are averaged over about 0.1 eV.", "The crystal's relaxation began in space group Pmn2_1 with 8 atoms in the primitive cell, and ended within 0.03 Å of the higher symmetry of space group Pnnm.", "r²SCAN puts the magnetic metals Cr, Fe and Co too low in energy beside many of their compounds, so one that has been made can seem unstable, most of all where that element is among its competing phases. In our tests, the formation energies of CoSb, Co₂P, Zr₂Co, HfCo₂, FeGe, FeSi and Cr₃Si lay about 0.1 to 0.2 eV per atom above measured ones, but those of Pt's alloys with Cr or Fe (CrPt₃, FePt, FePt₃ and Fe₃Pt) lay about as far below.", "r²SCAN can give a metal moments that are too large, or that the real one lacks, and can choose the wrong order."], "caution": "Some of these results are doubtful; see the notes after them.", "structure": {"cell": {"a": 5.525, "b": 6.292, "c": 3.696}, "sites": [["Cr", "2a", 0, 0, 0], ["Fe", "2d", 0, 0.5, 0.5], ["As", "4g", 0.2438, 0.3379, 0]], "relaxed_in": "r²SCAN", "before_relaxation": {"source": "a calculated one from the Materials Project", "space_group": "Pmn2_1", "cell": {"a": 3.465, "b": 5.473, "c": 6.091}, "sites": [["Cr", "2a", 0, 0.2443, 0], ["Fe", "2a", 0, 0.7473, 0.1065], ["As", "2a", 0, 0.0572, 0.3806], ["As", "2a", 0, 0.5478, 0.7204]]}}, "values": {"formation_energy_eV_per_atom": -0.209, "energy_above_hull_meV_per_atom": 45, "cohesive_energy_eV_per_atom": 3.68, "band_gap_eV": 0.0, "states_at_fermi_level_per_eV_per_atom": 0.49, "unenhanced_sommerfeld_coefficient_mJ_per_K2_per_mol_of_atoms": 1.15, "density_g_per_cm3": 6.66, "volume_Å3_per_atom": 16.06, "magnetic_order": "ferromagnetic", "kind_of_order_is_decided_in_this_method": false, "net_moment_μB_per_formula_unit": 5.58, "dimensions_of_bonding": 3, "is_polar": false, "nearest_neighbours_Å": {"Fe–As": 2.5, "Cr–As": 2.52}, "neighbours": {"Cr": "6 As (2 at 2.52 and 4 at 2.54 Å) and 2 Fe at 2.76 Å [CrAs₆ octahedron, angles 87 to 93°]", "Fe": "6 As (4 at 2.50 and 2 at 2.55 Å) and 2 Cr at 2.76 Å [FeAs₆ octahedron, angles 85 to 95°]", "As": "3 Fe (2 at 2.50 and 1 at 2.55 Å) and 3 Cr (1 at 2.52 and 2 at 2.54 Å)"}, "shortest_distances_of_other_pairs_Å": {"Cr–Cr": 3.7, "Fe–Fe": 3.7}, "lowest_mixture_of_other_formulas": [{"formula": "CrAs", "space_group": "P6_3/mmc", "share_of_atoms": 0.5, "formation_energy_eV_per_atom": -0.404, "structure_is_from": "the Materials Project"}, {"formula": "FeAs", "space_group": "Pnma", "share_of_atoms": 0.5, "formation_energy_eV_per_atom": -0.105, "structure_is_from": "the Materials Project"}], "energy_above_that_mixture_meV_per_atom": 45}, "notes_on_the_results": {"notes": ["Through its 6 As, Cr shares faces with 2 Fe, edges with 2 Cr and 4 Fe, and corners with 8 Cr (Cr–As–Cr 130°) and 4 Fe. Through its 6 As, Fe shares faces with 2 Cr, edges with 4 Cr and 2 Fe, and corners with 4 Cr and 8 Fe (Fe–As–Fe 130°).", "The formation energy is relative to antiferromagnetic bcc Cr, ferromagnetic bcc Fe and black As (not its usual form).", "No other structure of this formula was found to lie lower.", "The magnetic order is undecided, since the lowest states are too close to rank with confidence."]}, "run_times": {"relaxation_and_ground_state": ["r²SCAN single point, 3 runs (spin-polarised): from 30 s (8 atoms, 90 k-points) to 3.9 min (16 atoms, 360 k-points) on 4 vCPUs, summing to 5.3 min.", "r²SCAN relaxation, 6 runs (spin-polarised): from 17 s (16 atoms, 150 k-points, 3 steps) to 41 s (16 atoms, 140 k-points, 5 steps) on 16 vCPUs (AMD EPYC), summing to 2.7 min.", "r²SCAN relaxation, 3 runs (spin-polarised): from 5 s (16 atoms, 175 k-points, 6 steps) to 7 s (16 atoms, 162 k-points, 11 steps) on one H100 GPU, summing to 17 s.", "r²SCAN relaxation, 2 runs (8 atoms, spin-polarised): 1.9 min (320 k-points, 9 steps) and 6.3 min (300 k-points, 12 steps) on 4 vCPUs.", "r²SCAN single point, 23 runs: from 11 s (8 atoms, 400 k-points, light settings) to 95 s (16 atoms, 6×6×6 k-mesh, spin-polarised, light settings) on 4 vCPUs, summing to 15 min.", "r²SCAN single point, 17 runs (spin-polarised): from 6 s (8 atoms, 360 k-points, light settings) to 42 s (8 atoms, 672 k-points) on 16 vCPUs, summing to 5.5 min.", "r²SCAN single point with band energies (8 atoms, 672 k-points, bands at 300 k-points, spin-polarised): 13 s on 16 vCPUs (AMD EPYC).", "Together these used 4.2 vCPU-hours and 17 s of an H100."]}}